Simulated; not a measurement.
{"formula": "C20H32Cl9In3P4", "space_group": "P1", "property": "surface energy and band edges", "of": {"face": "(1 0 -1)", "terminations": ["Cl, with 4 H at 1.43 Å beneath it as cut", "Cl, with 3 H at 0.45 Å, H at 0.58 Å, 2 C at 0.87 Å and C3H3 at 1.43 Å beneath it as cut"]}, "method": {"name": "r²SCAN+rVV10 on a slab", "program": "dft"}, "notes": ["The cut isn't flat, but goes round some atoms.", "The cut breaks 0.7 In–Cl (2.62 Å) bonds per nm², for the two new faces together.", "The slab's two sides differ, so its energy and stress are their means, and any pair of numbers is in the order of the terminations.", "The slab is bare and stoichiometric. A learned potential (PET-OMat) chose its cut.", "The remaining notes are on the crystal's structure and ground state.", "The gap in r²SCAN+rVV10 is typically 20 to 30% too narrow, by our tests."], "caution": "Some of these results are doubtful; see the notes after them.", "values": {"mean_surface_energy_J_per_m2": null, "ionisation_energy_eV": null, "electron_affinity_eV": null}, "structure": {"cell": {"a": 8.029, "b": 9.342, "c": 12.77, "alpha": 102.39, "beta": 93.37, "gamma": 93.09}, "sites": [["In", "1a", 0.0053, 0.0007, 0.003], ["In", "1a", 0.0903, 0.482, 0.5936], ["In", "1a", 0.6742, 0.3988, 0.4385], ["C", "1a", 0.1429, 0.5563, 0.8944], ["C", "1a", 0.1432, 0.0798, 0.4893], ["C", "1a", 0.1827, 0.6696, 0.1954], ["C", "1a", 0.2445, 0.7975, 0.2673], ["C", "1a", 0.2607, 0.54, 0.1924], ["C", "1a", 0.2935, 0.2166, 0.7036], ["C", "1a", 0.3234, 0.2236, 0.2418], ["C", "1a", 0.3582, 0.3481, 0.7741], ["C", "1a", 0.3729, 0.0871, 0.7035], ["C", "1a", 0.3844, 0.7954, 0.3358], ["C", "1a", 0.402, 0.536, 0.2608], ["C", "1a", 0.4318, 0.6636, 0.8003], ["C", "1a", 0.4649, 0.666, 0.3338], ["C", "1a", 0.5014, 0.3457, 0.8412], ["C", "1a", 0.5141, 0.0865, 0.7714], ["C", "1a", 0.5788, 0.2161, 0.8402], ["C", "1a", 0.5947, 0.3173, 0.1298], ["C", "1a", 0.6185, 0.8005, 0.5481], ["C", "1a", 0.8159, 0.7528, 0.3605], ["C", "1a", 0.9419, 0.1298, 0.6755], ["P", "1a", 0.1091, 0.2093, 0.6122], ["P", "1a", 0.2638, 0.5213, 0.7776], ["P", "1a", 0.4947, 0.3613, 0.2554], ["P", "1a", 0.6502, 0.6721, 0.4242], ["H", "1a", 0.0389, 0.0825, 0.4309], ["H", "1a", 0.0445, 0.469, 0.8867], ["H", "1a", 0.0734, 0.6713, 0.1416], ["H", "1a", 0.0864, 0.6606, 0.8977], ["H", "1a", 0.1497, 0.9685, 0.5022], ["H", "1a", 0.1829, 0.8984, 0.2692], ["H", "1a", 0.2226, 0.562, 0.9676], ["H", "1a", 0.2596, 0.1151, 0.4593], ["H", "1a", 0.2095, 0.4407, 0.1366], ["H", "1a", 0.2416, 0.2226, 0.1704], ["H", "1a", 0.2522, 0.2469, 0.3128], ["H", "1a", 0.3231, -0.0148, 0.6505], ["H", "1a", 0.3757, 0.1167, 0.2338], ["H", "1a", 0.3774, 0.766, 0.7935], ["H", "1a", 0.4326, 0.8963, 0.3908], ["H", "1a", 0.495, 0.6795, 0.8803], ["H", "1a", 0.5215, 0.635, 0.7396], ["H", "1a", 0.504, 0.7643, 0.5796], ["H", "1a", 0.5025, 0.3104, 0.0622], ["H", "1a", 0.5542, 0.4465, 0.8944], ["H", "1a", 0.5747, -0.0145, 0.7711], ["H", "1a", 0.6099, 0.9119, 0.5355], ["H", "1a", 0.6484, 0.2111, 0.1238], ["H", "1a", 0.6899, 0.2164, 0.8927], ["H", "1a", 0.6951, 0.3997, 0.1277], ["H", "1a", 0.725, 0.7985, 0.605], ["H", "1a", 0.7849, 0.8618, 0.3506], ["H", "1a", 0.8298, 0.6831, 0.2817], ["H", "1a", 0.8253, 0.1243, 0.6261], ["H", "1a", 0.929, 0.1993, 0.7545], ["H", "1a", 0.9328, 0.7593, 0.4098], ["H", "1a", 0.9715, 0.0202, 0.685], ["Cl", "1a", 0.0032, 0.2528, 0.992], ["Cl", "1a", 0.1088, 0.741, 0.5871], ["Cl", "1a", 0.2877, 0.9392, 0.0036], ["Cl", "1a", 0.3828, 0.4389, 0.5174], ["Cl", "1a", 0.6562, 0.1392, 0.4429], ["Cl", "1a", 0.7865, 0.4786, 0.642], ["Cl", "1a", 0.8468, 0.8507, 0.8531], ["Cl", "1a", 0.8867, 0.9811, 0.1656], ["Cl", "1a", 0.9774, 0.4028, 0.3901]], "relaxed_in": "r²SCAN+rVV10", "starting_structure": "a measured one from the Crystallography Open Database", "slab": {"atoms": 204, "thickness_A": 20.9, "surface_cell": {"a": 9.34, "b": 14.68, "gamma": 102.5}}}, "ground_state": {"method": "r²SCAN+rVV10", "program": "dft", "energy_above_hull_meV_per_atom": 64, "magnetic_order": "none"}, "notes_on_the_results": {"notes": ["As cut, the slab has an electric field inside, from a polar cut or from charge that passes between its sides, and it wasn't relaxed. Another termination of this face needn't have one. Such a field tilts a slab's levels, and makes its energy depend on its thickness. So its figures are unreliable, and none is given as a value."], "on_the_method": {"known_error": "None applies, since it gives no value."}}, "run_times": {"this_property": ["The learned potential PET-OMat, first guess at the structure, which DFT may not use (68 atoms): 74 s on 4 vCPUs (AMD EPYC).", "The learned potential PET-OMat, screening and relaxations of candidate slabs, 11 runs: from 8 s (at most 128 atoms) to 19 min (at most 200 atoms, 11 faces) on 16 vCPUs, summing to 50 min.", "r²SCAN+rVV10 single point, 23 runs: from 30 s (68 atoms, 24 k-points) to 16 min (204 atoms, 30 k-points, cell with vacuum) on 16 vCPUs, summing to 89 min.", "r²SCAN+rVV10 single point with band energies, 2 runs (68 atoms, bands at 1 k-point): 18 s (8 k-points) and 29 s (12 k-points) on 16 vCPUs (Intel Xeon).", "HSE06 single point with band energies (68 atoms, 6 k-points, bands at 4 k-points): 1.7 min on 32 vCPUs (Intel Xeon).", "Together these used 38 vCPU-hours.", "These runs were for 8 cuts of its faces together."]}}